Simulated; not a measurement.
{"formula": "Lu3Ge4", "space_group": "Cmcm", "property": "Bader charges", "method": {"name": "r²SCAN, with Bader's analysis of the density", "program": "our DFT code", "known_error": "In our tests on over 100 crystals, our DFT code's and VASP's mean charges of an element differed by 0.01 e in the median, and by about 0.3 e at most, in perchlorates, where our DFT code's match a calculation with all the electrons."}, "notes": ["Sites are numbered by element in the order of the structure's list, and are given only where an element's atoms differ by 0.05 e or more.", "A Bader charge is not an oxidation state: in a salt it's usually smaller, and in an alloy it also counts how the atoms share the space.", "Our own script averages the atoms' charges, and gives any maximum of the density on a bond between two like atoms of a non-metal or metalloid to those atoms.", "Electrons between the atoms, as in an electride, count as an atom's unless the density has a maximum there."], "values": {"mean_charges_e": {"Lu": 1.57, "Ge": -1.17}, "charges_of_unlike_sites_e": {"Ge1": -0.74, "Ge2": -1.35, "Ge3": -1.31}, "mean_basin_volumes_Å3": {"Lu": 15.6, "Ge": 24.4}}, "structure": {"cell": {"a": 3.96, "b": 10.421, "c": 14.007}, "sites": [["Lu", "4c", 0, 0.0521, 0.25], ["Lu", "8f", 0, 0.3337, 0.0969], ["Ge", "4a", 0, 0, 0], ["Ge", "4c", 0, 0.7822, 0.25], ["Ge", "8f", 0, 0.3764, 0.6087]], "relaxed_in": "r²SCAN", "starting_structure": "a calculated one from the Materials Project"}, "ground_state": {"method": "r²SCAN", "program": "our DFT code", "energy_above_hull_meV_per_atom": 0, "magnetic_order": "none"}, "run_times": {"this_property": ["Our DFT code, r²SCAN single point with Bader charges (14 atoms, 300 k-points): 39 s on 16 vCPUs (AMD EPYC)."]}}